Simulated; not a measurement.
{"formula": "C8H20N6NiS2", "space_group": "P-1", "property": "orbital make-up of the electronic states", "method": {"name": "r²SCAN+rVV10, with Löwdin's projections of the states", "program": "our DFT code", "known_error": "In our tests on 61 crystals, our DFT code and VASP agreed within 0.05 eV on a centre and 1 point on a share nine times in ten, but another choice of orbitals often changes a share by 10 to 60% of itself, and typically moves a centre by 0.1 eV, or by 0.3 for an early metal's d and 0.7 for a metal's p."}, "notes": ["Our DFT code projects the states on free atoms' orbitals, made orthogonal by Löwdin's method, and our own script averages over energy, so counts and shares are approximate.", "A shell's centre is the mean energy of the middle 80% of its filled states, over all its element's atoms, and its marks are the means around their 10% and 90% points. Its count includes its share of the bonds, so a formally empty shell has one too.", "Energies are from the valence-band top, and states are counted down to −12 eV. A shell may have gaps between its marks, so its centre is a mean and needn't be a level. Weight in a distant band can pull a mark far out, and the centre too.", "The shares of the highest filled and the lowest empty state are means over any states that are degenerate with them. Those within 0.3 eV can differ, since a flatter band nearby can outweigh that state.", "The rest of the states lies in shells that aren't named, such as most elements' outer s, or in no orbital, as between the atoms. Most metals' empty p shells aren't projected on, so their neighbours' counts and shares take in part of that weight."], "caution": "Some of these results are doubtful; see the notes after them.", "values": {"filled_shells": {"Ni 3d": {"electrons_per_atom": 8.7, "centre_eV": -1.21, "lower_mark_eV": -3.5, "upper_mark_eV": -0.1}, "C 2p": {"electrons_per_atom": 2.8, "centre_eV": -6.23, "lower_mark_eV": -8.9, "upper_mark_eV": -4.4}, "N 2p": {"electrons_per_atom": 3.4, "centre_eV": -5.39, "lower_mark_eV": -9.7, "upper_mark_eV": -1.2}, "H 1s": {"electrons_per_atom": 0.6, "centre_eV": -6.31, "lower_mark_eV": -10.3, "upper_mark_eV": -4.1}, "S 3p": {"electrons_per_atom": 4.4, "centre_eV": -2.91, "lower_mark_eV": -6.5, "upper_mark_eV": -0.9}}, "shares_within_0.3_eV_of_the_valence_band_top_percent": {"Ni 3d": 62, "S 3p": 28, "N 2p": 6, "C 2p": 2, "H 1s": 1, "the rest": 2}, "shares_within_0.3_eV_of_the_conduction_band_bottom_percent": {"Ni 3d": 49, "S 3p": 22, "N 2p": 15, "H 1s": 3, "C 2p": 2, "the rest": 9}, "shares_of_the_highest_filled_state_percent": {"Ni 3d": 61, "S 3p": 30, "N 2p": 6, "C 2p": 1, "the rest": 1}, "shares_of_the_lowest_empty_state_percent": {"Ni 3d": 50, "S 3p": 21, "N 2p": 13, "H 1s": 3, "C 2p": 2, "the rest": 10}}, "structure": {"cell": {"a": 5.578, "b": 7.397, "c": 7.882, "alpha": 90.24, "beta": 93.1, "gamma": 95.39}, "sites": [["Ni", "1a", 0, 0, 0], ["C", "2i", 0.1161, 0.1432, 0.684], ["C", "2i", 0.1691, 0.6922, 0.1713], ["C", "2i", 0.3266, 0.6171, 0.6731], ["C", "2i", 0.3606, 0.1275, 0.273], ["N", "2i", 0.0944, 0.8749, 0.2077], ["N", "2i", 0.2914, 0.9619, 0.3159], ["N", "2i", 0.4823, 0.7716, 0.6193], ["H", "2i", 0.0182, 0.6067, 0.112], ["H", "2i", 0.0664, 0.2119, 0.5665], ["H", "2i", 0.1643, 0.0084, 0.6533], ["H", "2i", 0.1618, 0.657, 0.7271], ["H", "2i", 0.2271, 0.6312, 0.2909], ["H", "2i", 0.2683, 0.2194, 0.7517], ["H", "2i", 0.2771, 0.5268, 0.5642], ["H", "2i", 0.3181, 0.7059, 0.087], ["H", "2i", 0.4206, 0.8394, 0.5144], ["H", "2i", 0.4223, 0.5411, 0.769], ["S", "2i", 0.2489, 0.225, 0.0879]], "relaxed_in": "r²SCAN+rVV10", "starting_structure": "a measured one from the Crystallography Open Database"}, "ground_state": {"method": "r²SCAN+rVV10", "program": "our DFT code", "energy_above_hull_meV_per_atom": 200, "magnetic_order": "none"}, "notes_on_the_results": {"notes": ["What a shell has below the lowest energy that is counted, as in the 2s bands of N, O and F, is left out, so its count can be short. That limit may run through a band here, so the marks and centres of H 1s may depend on it.", "The remaining notes are on the crystal's structure and ground state.", "Its volume ends 6% smaller than in the measured structure from which it began. The calculation leaves out thermal and zero-point expansion.", "In our tests on crystals of molecules, so narrow a gap in r²SCAN+rVV10 was typically 40 to 50% narrower than HSE06's."]}, "run_times": {"this_property": ["Our DFT code, r²SCAN+rVV10 single point with density of states (37 atoms, 80 k-points, 560-point k-mesh for the density of states): 57 s on 16 vCPUs (AMD EPYC)."]}}